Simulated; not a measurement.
{"formula": "C7H10CuF6NS2", "space_group": "C2/c", "property": "effective masses", "method": {"name": "r²SCAN+rVV10 without spin–orbit coupling or phonons, as the bare bands' conductivity masses, averaged over each edge's carriers at 300 K", "program": "The DFT code and BoltzTraP2 26.3.1"}, "notes": ["A carrier's mass is the harmonic mean over directions.", "The distance to the next band is the least at one k-point, among the states within 0.1 eV of the edge.", "Values are capped at 50 mₑ. A heavier mass is only rough, and the interpolation's noise can make it far too light.", "Coordinates of k are in the reciprocal axes of the conventional cell.", "The remaining notes are on the crystal's structure and ground state.", "r²SCAN+rVV10 puts Cu's and Ag's filled d levels too high, so such a compound's gap is typically 0.6 to 1.1 eV too narrow, and can close."], "structure": {"cell": {"a": 14.485, "b": 10.441, "c": 8.312, "beta": 113.96}, "sites": [["N", "4e", 0, 0.1896, 0.25], ["H", "8f", 0.043, 0.0345, 0.1436], ["H", "8f", 0.1132, 0.175, 0.1569], ["H", "8f", 0.1275, 0.0097, 0.4725], ["H", "8f", 0.1987, 0.1503, 0.4852], ["H", "8f", 0.2158, 0.0122, 0.377], ["Cu", "4e", 0, 0.5734, 0.25], ["C", "4e", 0, 0.315, 0.25], ["C", "8f", 0.0801, 0.1156, 0.2276], ["C", "8f", 0.0927, 0.2963, 0.7389], ["C", "8f", 0.16, 0.0697, 0.4017], ["S", "8f", 0.0887, 0.4097, 0.2184], ["F", "8f", 0.0484, 0.1926, 0.638], ["F", "8f", 0.1482, 0.2509, 0.902], ["F", "8f", 0.1602, 0.3388, 0.6759]], "relaxed_in": "r²SCAN+rVV10", "starting_structure": "a measured one from the Crystallography Open Database"}, "values": {"electron_mass_mₑ": 8.2, "electron_masses_by_direction_mₑ": {"along b": 4.8, "at 2° from a": 6.6, "at 2° from the normal to the ab plane": "over 50"}, "electron_density_of_states_mass_mₑ": 9.9, "effective_density_of_conduction_states_at_300_K_per_cm3": 7.9e+20, "conduction_bottom_at": "zone-boundary point k = (1, 0, 0)", "distance_to_the_next_conduction_band_eV": 0.0, "hole_mass_mₑ": 15, "hole_masses_by_direction_mₑ": {"at 18° from the normal to the ab plane": 9.2, "at 18° from a": 20, "along b": 27}, "hole_density_of_states_mass_mₑ": 15, "effective_density_of_valence_states_at_300_K_per_cm3": 1.5e+21, "valence_top_at": "near k = (0.26, 0.06, 0.19)", "distance_to_the_next_valence_band_eV": 0.0}, "ground_state": {"method": "r²SCAN+rVV10", "program": "dft", "energy_above_hull_meV_per_atom": 305, "magnetic_order": "none"}, "notes_on_the_results": {"notes": ["Electrons, whose edge lies at the zone-boundary point k = (1, 0, 0): 4.83 mₑ along b, 6.56 at 2° from a and 200 at 2° from the normal to the ab plane, with a harmonic mean of 8.23. Their density-of-states mass, with all bands and valleys, is 9.95 mₑ. At the edge's own wavevector, the next band lies 0.01 eV higher. Among the states within 0.1 eV of the edge, that vertical distance falls to zero.", "The remaining notes are on the crystal's structure and ground state.", "Its volume ends 9% smaller than in the measured structure from which it began. The calculation leaves out thermal and zero-point expansion."], "on_the_method": {"known_error": "We have no test on crystals of molecules or on bands as narrow as its electrons' and holes', whose masses depend strongly on the functional, and whose real carriers often hop as small polarons."}}, "run_times": {"this_property": ["r²SCAN+rVV10 single point with band energies, 6 runs (54 atoms, 24 k-points): from 12 s (bands at 1 k-point) to 84 s (bands at 320 k-points) on 16 vCPUs (Intel Xeon), summing to 4.5 min.", "BoltzTraP2, band interpolation and Boltzmann transport (54 atoms, 6 bands, 260 irreducible k-points): 3 s on 4 vCPUs (AMD EPYC).", "Together these used 73 vCPU-minutes."]}}